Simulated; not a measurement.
{"fragment": "SiICH2CHCH2", "formula": "SiC3H5I", "face": "NiSi(111)", "about": "Part of a network of reactions for the thermal atomic layer deposition of NiSi on itself. The slab was cut from the crystal at rev-vdW-DF2's lattice (a = 5.156, b = 3.364, c = 5.600 Å), and is 8.2 Å thick, with its lowest 57% of atoms held and Ni and Si outermost. In rev-vdW-DF2 it had the lowest surface energy, by only 1 to 3%, of 39 endings of 9 low-index faces that aren't polar, each in its smallest cell, at chemical potentials midway between those of the film's equilibria with its two neighbouring solids. In rev-vdW-DF2's tests of this slab with Cl, CO and an adatom, a finer k-mesh than the energies' moved an energy of adsorption by up to 0.01 eV (0.8%), a wider cell (where the site was the same) by 0.009 eV (0.7%), and more held layers by 0.03 eV (2.3%), where the percentages are of those energies' mean size.", "method": "Plane-wave PAW DFT. rev-vdW-DF2 made the structures and vibrations, from starts that learned potentials proposed, and r²SCAN+rVV10, optB88-vdW and RPBE are single points on those structures. optB88-vdW is close kin to rev-vdW-DF2, so their agreement shows little, and RPBE has no dispersion, so it binds large fragments too weakly. A star marks what is adsorbed. Each fragment is alone in its cell on a clean face, where a film that grows is crowded and rough. Energies are electronic, with no zero-point energy unless they say so. The slab is Ni42Si48, with its lowest 51 atoms held, in a cell of 1.16 nm² by 25 Å, with a dipole correction. Its k-mesh is 2×2 shifted for structures and 3×3 shifted for energies, which are extrapolated from a Gaussian smearing of 0.2 eV. Each energy had a search for lower electronic states. rev-vdW-DF2's also tested for a magnet, and the other methods have spin only where it found one. Free molecules and solids were relaxed in rev-vdW-DF2 too, in cells and meshes of their own, and each method has one cutoff for them and the slab. Atoms count as bonded within 1.22 times the sum of their covalent radii plus 0.1 Å, and hollows of different stacking aren't told apart. Wavenumbers are with the slab held still, so by the reduced mass the stretch of a bond to one of its atoms is too low, by up to about half where that atom is much the lighter.", "search": "The learned potential PET-MAD relaxed 112 starts, which were made by docking it at random sites. It then tried 96 changes to the lowest. Another learned potential relaxed 144 more starts. DFT relaxed 4 of the proposed structures.", "known_errors": ["Against 9 binding energies of H, O and small molecules on Ru, Rh and Ir, derived from measurements, the mean absolute error was 0.33 eV (29% of the mean size) in rev-vdW-DF2, 0.49 (43%) in r²SCAN+rVV10, 0.33 (29%) in optB88-vdW and 0.29 (25%) in RPBE. In rev-vdW-DF2, all of them were too strong. RPBE's error is mostly that of NH₃ and two alkanes, which it binds too weakly or not at all. In rev-vdW-DF2, 7 differences between them of over 0.2 eV (0.61 on average) were 25% off, and 100% had the right sign. So rev-vdW-DF2 missed our pass mark (0.2 eV and 25%, with differences under 50% off and 85% right in sign). Trends between faces are barely tested. No measured case had a halogen, a precursor or a large ligand, or was on Mo or a compound.", "A random 75 early fragments were searched again, about three times as hard and from another seed. In rev-vdW-DF2 that found a state over 0.1 eV lower (3% of a mean formation energy) in 6 of them, by at most 0.8 eV. The larger ones among them had had about 50 to 65 starts on PET-MAD, where later ones have 112."], "first_starts_that_became_something_else_on_PET-MAD": {"SiCH2CHCH2* + I*": 33, "cyclo[CH(CH2)CH2SiI]*": 4, "[I][Si]12[CH2][CH]1[CH2]2*": 2, "CH2CHCH2* + I* + Si*": 1, "others": 1}, "formation_energy_eV": {"reaction": "3 CH4(g) + SiH4(g) + HI(g) → SiICH2CHCH2* + 6 H2(g)", "rev-vdW-DF2": -0.12, "r²SCAN+rVV10": -0.07, "optB88-vdW": -0.04, "RPBE": 1.54, "range": "1.66 eV, 375% of their mean size (0.08 eV without RPBE)", "signs": "differ, but only by RPBE's"}, "in_rev-vdW-DF2": {"bonded": "C to 1 Si (×2); Si to 1 Ni and 3 Si", "bonds_to_the_slab_Å": {"C1–Si(s)": [1.92], "C4–Si(s)": [1.97], "Si9–Si(s)": [2.38, 2.63, 2.92], "Si9–Ni(s)": [2.39]}, "own_bonds_Å": {"C1–C4": 1.54, "C4–C6": 1.53, "C6–Si9": 1.92, "Si9–I10": 2.57}, "bader_charge_e": -1.13, "bader_charges_e": {"C1": -0.64, "C4": -0.55, "C6": -0.62, "Si9": 1.02, "I10": -0.45}, "work_function_eV": {"clean": 4.92, "with_it": 4.66}, "d_band_centre_of_the_bonded_atoms_when_clean_eV": -1.9, "largest_move_of_a_slab_atom_Å": 1.12, "poses_and_their_eV_above_it_on_the_structures_mesh": [["C to 1 Si (×2); Si to 1 Ni and 3 Si", 0.0], ["C to 1 Si (×2); Si to 2 Si", 0.29], ["C to 1 Si (×2); Si to 1 Ni and 1 Si", 0.4], ["C to 1 Si (×2); Si to 1 Ni and 2 Si; I to 1 Si", 0.45]], "structure_Å": "C1 0.00 0.00 1.84; H2 0.28 -0.96 2.30; H3 0.44 0.80 2.46; C4 -1.52 0.15 1.71; H5 -1.81 1.16 2.05; C6 -2.36 -0.91 2.43; H7 -1.83 -1.34 3.29; H8 -3.32 -0.49 2.79; Si9 -2.75 -2.27 1.14; I10 -2.93 -4.37 2.61; Si(s) 0.77 0.07 0.08; Si(s) -2.07 0.23 -0.18; Si(s) -3.85 -3.86 -0.64; Ni(s) -4.47 -1.55 -0.35; Si(s) -0.87 -2.77 -0.23"}, "notes_on_the_results": {"doubts": ["It moves an atom of the slab by 1.12 Å, so it doesn't simply lie on the face as that was cut."]}, "run_times": ["a search for a fragment's poses with the learned potential PET-MAD (100 atoms): 558 s on 16 vCPUs (AMD EPYC).", "relaxations with a learned potential, and not DFT (100 atoms): 25 s on one shared H100.", "rev-vdW-DF2 relaxation of a slab, 5 runs (90 to 100 atoms): 40 to 219 s each on 16 vCPUs (AMD EPYC, Intel Xeon).", "rev-vdW-DF2 single point on a slab, with a search for lower electronic states, 3 runs (90 to 100 atoms): 27 to 293 s each on 16 vCPUs (AMD EPYC).", "r²SCAN+rVV10 single point on a slab, with a search for lower electronic states, 2 runs (90 to 100 atoms): 126 to 258 s each on 16 vCPUs (AMD EPYC, Intel Xeon).", "optB88-vdW single point on a slab, with a search for lower electronic states, 2 runs (90 to 100 atoms): 44 to 46 s each on 16 vCPUs (AMD EPYC).", "RPBE single point on a slab, with a search for lower electronic states, 2 runs (90 to 100 atoms): 29 to 64 s each on 16 vCPUs (AMD EPYC, Intel Xeon).", "rev-vdW-DF2 force constants of an adsorbate by finite differences in the DFT code, 2 runs (100 atoms): 858 to 1,179 s each on 16 vCPUs (Intel Xeon)."]}